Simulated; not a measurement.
{"formula": "ZrTa4", "space_group": "I4/m", "property": "relaxed structure and formation energy", "method": {"name": "r²SCAN", "program": "dft", "known_error": "On alloys and other crystals with few anions or none in our tests, it missed measured formation enthalpies by 0.05 eV per atom and volumes by 1.5% on average. Its competing phases and elements may have used any of our builds. Put on one zero, their energies agreed within 0.13 meV per atom in nine of ten, but about one magnetic run in fifty ended in another state."}, "notes": ["A learned potential took the relaxation's first steps, and DFT finished it. No distortion of lower symmetry was looked for, except any that an order of spins or orbitals brings, so the crystal may be unstable against one.", "The values with spin–orbit coupling rest on a further run, with no atom moved. All the others leave it out.", "The hull is built from a list of measured and predicted phases of these elements, in the same method. Most of those were relaxed by a learned potential and then loosely by DFT, which in a few left the potential's cell as it was.", "In our tests the cohesive energies of 22 transition metals missed by 0.4 eV per atom on average, and a compound carries its elements' errors in proportion.", "The states at the Fermi level are averaged over about 0.1 eV.", "The formation energy is relative to ω-Zr (lower in r²SCAN than its usual form) and bcc Ta.", "Our list of phases has no other structure of this formula, so none was compared."], "values": {"formation_energy_eV_per_atom": 0.089, "energy_above_hull_meV_per_atom": 96, "cohesive_energy_eV_per_atom": 7.41, "band_gap_eV": 0.0, "states_at_fermi_level_per_eV_per_atom": 1.32, "unenhanced_sommerfeld_coefficient_mJ_per_K2_per_mol_of_atoms": 3.1, "density_g_per_cm3": 14.26, "volume_Å3_per_atom": 18.98, "magnetic_order": "none", "formation_energy_with_spin_orbit_eV_per_atom": 0.088, "band_gap_with_spin_orbit_eV": 0.0, "states_at_fermi_level_with_spin_orbit_per_eV_per_atom": 1.3, "dimensions_of_bonding": 3, "is_polar": false, "nearest_neighbours_Å": {"Ta–Ta": 2.84, "Zr–Ta": 3.0}, "neighbours": {"Zr": "12 Ta (8 at 3.00 and 4 at 3.28 Å) and 2 Zr at 3.33 Å", "Ta": "11 Ta (6 at 2.84 to 2.88 and 5 at 3.26 to 3.54 Å) and 3 Zr (2 at 3.00 and 1 at 3.28 Å)"}, "lowest_mixture_of_other_formulas": [{"formula": "Ta", "space_group": "P-42_1m", "share_of_atoms": 0.8, "formation_energy_eV_per_atom": -0.01, "lies_below_the_elements_reference": true, "structure_is_from": "the Materials Project"}, {"formula": "Zr", "share_of_atoms": 0.2}], "energy_above_that_mixture_meV_per_atom": 96}, "structure": {"cell": {"a": 7.55, "c": 3.329}, "sites": [["Zr", "2a", 0, 0, 0], ["Ta", "8h", 0.1869, 0.3923, 0]], "relaxed_in": "r²SCAN", "before_relaxation": {"source": "a calculated one from the Alexandria database", "space_group": "I4/m", "cell": {"a": 7.576, "c": 3.342}, "sites": [["Zr", "2a", 0, 0, 0], ["Ta", "8h", 0.1876, 0.3935, 0]]}}, "notes_on_the_results": {"notes": ["No lower state came from starting with parallel or opposed spins."]}, "run_times": {"relaxation_and_ground_state": ["The learned potential PET-MAD, first guess at the structure, which DFT may not use (5 atoms): 11 s on 4 vCPUs (Intel Xeon).", "r²SCAN single point, 11 runs: from 7 s (5 atoms, 375 k-points, light settings) to 30 s (5 atoms, 375 k-points, spin-polarised, light settings) on 4 vCPUs (Intel Xeon), summing to 3.2 min.", "r²SCAN single point (10 atoms, 192 k-points, spin-polarised, light settings): 10 s on 16 vCPUs (Intel Xeon).", "r²SCAN relaxation (5 atoms, 375 k-points, 6 steps): 16 s on 4 vCPUs (Intel Xeon).", "r²SCAN single point with band energies (5 atoms, 648 k-points, bands at 317 k-points): 29 s on 4 vCPUs (Intel Xeon).", "r²SCAN single point with density of states (5 atoms, 192 k-points, 1,536-point k-mesh for the density of states): 14 s on 4 vCPUs (Intel Xeon).", "r²SCAN+SOC single point with density of states (5 atoms, 192 k-points, 1,536-point k-mesh for the density of states): 16 s on 16 vCPUs (AMD EPYC).", "Together these used 24 vCPU-minutes."]}}